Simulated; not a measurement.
{"formula": "Y6GaSe4", "space_group": "Cmcm", "property": "magnetic ground state among collinear orders", "method": {"name": "r²SCAN+rVV10", "program": "dft", "known_error": "On metals with no moment on V to Ni or in an f shell in our tests, it told rightly whether a magnet has a net moment or is an antiferromagnet in 4 of 7, gave moments to 7 of 18 that have no magnetic order, and made weak magnets' moments several times too large. Its competing phases and elements may have used any of our builds. Put on one zero, their energies agreed within 0.13 meV per atom in nine of ten, but about one magnetic run in fifty ended in another state."}, "notes": ["The moments are spins alone, and a site's is that within a sphere whose radius is about 0.4 of its atom's shortest bond.", "A label such as Y2 counts that element's sites, in the structure's order."], "caution": "Some of these results are doubtful; see the notes after them.", "structure": {"cell": {"a": 3.996, "b": 13.305, "c": 20.57}, "sites": [["Y", "4a", 0, 0, 0], ["Y", "4c", 0, 0.1646, 0.25], ["Y", "8f", 0, 0.2678, 0.5972], ["Y", "8f", 0, 0.4441, 0.1671], ["Ga", "4c", 0, 0.8269, 0.25], ["Se", "8f", 0, 0.0846, 0.1241], ["Se", "8f", 0, 0.3578, 0.037]], "relaxed_in": "r²SCAN+rVV10", "starting_structure": "a calculated one from the Alexandria database"}, "values": {"magnetic_order": "ferromagnetic", "kind_of_order_is_decided_in_this_method": false, "net_moment_μB_per_formula_unit": 1.27, "magnetisation_T": 0.054, "site_moments_μB": {"Y2": 0.07, "Y3": 0.1, "Y4": 0.1, "Ga": -0.03}, "spin_polarisation_at_fermi_level_percent": -1, "list_of_orders": [{"order": "parallel spins", "energy_meV_per_magnetic_atom": 0}, {"order": "no moments", "energy_meV_per_magnetic_atom": 5.7}]}, "ground_state": {"method": "r²SCAN+rVV10", "program": "dft", "energy_above_hull_meV_per_atom": 42}, "notes_on_the_results": {"notes": ["By their coarse meshes of k-points, the list's energies can be several meV off.", "The polarisation is averaged over about 0.1 eV, and is negative since it favours the minority spin.", "The magnetic order is undecided, since the lowest states are too close to rank with confidence. One of them has no moments, and the values are for another. The pairs that Se bridges at over 140° are Y–Se–Y at 5.72 Å (173°) and 5.92 Å (180°). DFT often gives a metal weak moments that the real one lacks, so this one's may not be real.", "No state is clearly lower than this one, of those found from 11 collinear starts. The list's distances and energies, per magnetic atom, are from rougher runs with fewer k-points, on the structure relaxed from parallel spins. With the two compared states relaxed and with the full k-points, the best other state lies 3.4 meV per magnetic atom higher. One rougher run, whose opposed spins are slight within the atomic spheres, ended 1.3 meV per magnetic atom below parallel spins, and isn't counted among the other states. The atoms that count as magnetic here are 5/6 of the Y."]}}